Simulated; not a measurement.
{"defect": "a vacancy of S", "passivant": "O", "place": "1.5 Å into the monolayer MoS₂ from interface 1, monolayer MoS₂ under amorphous HfO₂", "stack": "amorphous HfO₂ on monolayer MoS₂", "series": ["the passivants of one S vacancy (at S7, a vacancy of S) in a stack of amorphous HfO₂ on monolayer MoS₂, by the passivant", "O, at the vacancy that S7 leaves in a stack of amorphous HfO₂ on monolayer MoS₂, and in stacks of the same bonding, by the sheet's metal"], "model": "The clean cell has 198 atoms and is 12.7 × 11.0 Å in the plane. It repeats 6 Å of monolayer MoS₂ and 13 Å of amorphous HfO₂, with no vacuum. The periodic stack alternates unstrained monolayer MoS₂ with amorphous HfO₂, whose outermost O atoms are 11 Å apart, across van der Waals gaps. One S atom has a weak bond of 2.9 Å to an exposed Hf. The oxide's faces have 2.9 hydroxyl groups per nm². The oxide was melted and quenched alone, between flat walls, on the learned potential NEP89, and then annealed on the learned potential PET-MAD, while a restraint kept the film from polarising along the normal. This one was chosen from 8 that r²SCAN+rVV10 relaxed, by their energies, gaps, built-in fields and odd coordinations. r²SCAN+rVV10 aged it by keeping whichever of 252 local disturbances lowered it without ordering the glass further, and relaxed its atoms and its period. It is one model of many possible local structures.", "method": "Plane-wave PAW DFT in our DFT code, with waves that fade out about a cutoff of 510 eV and end at 561, the one k-point (¼, ¼, ¼) and 0.01 eV of Gaussian smearing. The meta-GGA r²SCAN and the screened hybrid HSE06 each relaxed all the atoms, at a fixed lattice. In this stack r²SCAN has rVV10 and HSE06 has D3(BJ), and the others have no dispersion. In the model that corrects for periodic images, the sheet has its bulk crystal's permittivities over one layer's spacing, and a further 0.6 Å of vacuum, with smoothed edges, parts it from the insulator on each side. That width was fitted to the far atoms' potentials in 58 charged states of such stacks with glasses, and in five with h-BN. The learned potential PET-MAD, which knows no charge, relaxed 48 starts of the bare defect and 42 with the passivant, and proposed their forms. Rough neutral single points, and then the relaxed states' orbitals, suggested which charges could be stable with the Fermi level between about -0.3 and 2.4 eV on HSE06's scale below. No charge past ±4 was tried, nor past ±2 in a cell that differs from the clean one only by an O atom or an added H. r²SCAN relaxed the likeliest forms, and any that were built by rule, with the charge +4, +3, +2, +1, 0, −1, −2, −3 or −4 when bare and +2, +1, 0, −1 or −2 with the passivant. In each charge that the bare defect or the passivated one held, it also relaxed any new form among the lowest two that another learned potential found from those forms and 32 or more distortions. For the bare and the passivated defect that search had two rounds, whose starts and forms are counted together, repeats included. The second had more and other distortions, and handed up to twice as many forms to r²SCAN. HSE06 relaxed the lowest of them, and further starts. Each charge's lowest state was then solved again with a free spin and a search for lower electronic states. A charge counts only if it stays at the defect, and its periodic images are removed by this study's own solution of Komsa and Pasquarello's model for layered dielectrics. The single points are only of the charges that HSE06 holds. So small a cell can't show a shallow level. A layer's band edges are calculated apart, in the same functional on a k-mesh, and lined up by the potential at its inner atoms. They are the bulk material's, and lack a thin layer's confinement, though a monolayer's are those of the lone sheet. A crystal's have r²SCAN's shift from spin–orbit coupling, which nothing else has, and a glass's lie in the tails of its bands. No energy has vibrations or temperature.", "known_errors": "Against 10 measured activation energies of H₂'s reaction with dangling bonds and of the H's loss, with zero-point terms, HSE06 was 0.35 eV off on average (16% of their size). That missed our marks, but beat predicting no change between like cases. The others' mean misses were: HISS 0.36 eV (17%), r²SCAN 0.39 eV (18%). At the Si and Ge of a channel, its barriers counted from H₂ in the gas were on average 0.33 eV too low (21%), and its energies to free an H atom 0.48 eV too high (18%). Some of the measured barriers count from H₂ dissolved in the oxide, which could move that first error by 0.1 eV (6%) either way. Those are all in Si, SiGe, SiC or SiO₂, and no other material's, passivant's or step's energy was checked. r²SCAN's anharmonic X–H stretches were on average 2.6% from 12 measured ones, some of them on free surfaces. That failed our check, as it did no better between like cases than predicting no change. Against 10 measured levels of dangling bonds at Si and SiC under SiO₂, HSE06 was 0.58 eV off on average (28% of the gap). That failed our check, as it did no better between like cases than predicting no change. On Si its +1/0 levels were on average 0.31 eV too low (28%), and its 0/−1 levels 0.13 eV too high (12%). On SiC those of a C adatom over a second-layer C, which may not be the measured centre, were 2.01 eV too high (62%). Against 46 measured levels of main-group defects in bulk crystals, placed in the middle of such stacks' channels, HSE06 gave a value for 43, and was 0.13 eV off on average (7% of the gap). That missed our marks, but beat predicting no change between like cases. Against 24 measured levels of transition metals placed likewise, HSE06 was 0.18 eV off on average (13% of the gap). That passed our check. Against 9 measured levels in insulators, which are less surely assigned, HSE06 gave a value for 7, and was 0.54 eV off on average (8% of the insulator's calculated gap), mostly too low. That missed our marks, but beat predicting no change between like cases. Against 36 measured valence offsets at insulators, HSE06 was 0.73 eV off on average (36% of their size), mostly too low. That missed our marks, but beat predicting no change between like cases. HSE06's isotropic hyperfine couplings were a median of 22% from 9 measured ones. That missed our marks, but beat predicting no change between like cases. A 4×4 k-mesh moved r²SCAN's formation energies of seven defects by up to 0.03 eV (about 1%) in a stack on Si that is 12 Å wide, and a Si vacancy's by 0.18 eV (about 5%) in one of 11 Å. The search for forms had one round unless the method says two, and it can miss a lower one, above all in a glass. After one round, a harder search put some charge over 0.1 eV lower in r²SCAN in 18 of 70 random defects, by 0.55 eV on average (19% of those formation energies) and up to 1.3. After two, a third round did so in 8 of 50 others, by 0.47 eV on average (23% of those formation energies) and up to 1.0. A state with fewer than two unpaired electrons had our DFT code's light search for lower electronic states, and its standard one lowered none of 180 such states. In 139 defects, VASP's r²SCAN levels on the same structures differed by 0.02 eV on average (0.8% of the first layer's HSE06 gap). In 73 cases drawn at random, a wider search from another seed found a passivated form over 0.1 eV lower in r²SCAN for 21, by up to 3.44 eV (74% of its binding energy). In 69 cases, VASP's r²SCAN binding energy on the same structures differed by 0.03 eV on average (0.5%).", "notes": ["Bare: In r²SCAN charge −1 lies 0.12 eV lower, by its relaxation alone, once the defect has moved to a site nearby, which isn't counted here.", "Bare: HSE06's charge −1 has opposed spins, and is a broken-symmetry state.", "With the passivant: None of the other charges that were tried gave HSE06 a deep level in that range. This cell can't show a shallow level."], "conventions": "Edges, levels and orbitals count from each functional's own valence edge of monolayer MoS₂, where that layer comes nearest to the bare defect. A built-in field makes that edge vary with depth, which moves any energy that changes the charge. A binding energy is what it takes to remove the passivant, and a reaction energy is negative where passivation gives energy off. An energy at an edge or at mid-gap has the Fermi level there in monolayer MoS₂, and each defect in its lowest held charge. Atoms keep their numbers in the clean stack, added ones follow those, and z runs across the layers. Each near atom is at its periodic image nearest the defect, so a bond may cross the cell's edge. An IAO charge is an atom's charge in our DFT code's intrinsic atomic orbitals.", "band_edges_eV": {"HSE06": {"monolayer MoS₂": {"valence": 0.0, "conduction": 2.12}, "amorphous HfO₂": {"valence": -0.82, "conduction": 4.74}}, "HISS": {"monolayer MoS₂": {"valence": 0.0, "conduction": 2.14}, "amorphous HfO₂": {"valence": -1.25, "conduction": 5.1}}, "TASK": {"monolayer MoS₂": {"valence": 0.0, "conduction": 1.76}, "amorphous HfO₂": {"valence": -0.36, "conduction": 4.96}}, "r²SCAN": {"monolayer MoS₂": {"valence": 0.0, "conduction": 1.73}, "amorphous HfO₂": {"valence": -0.41, "conduction": 4.0}}}, "binding_energy_eV": {"against a free O atom": {"with both in charge 0": {"HSE06": 6.86, "HISS": 6.63, "r²SCAN": 7.14}, "at the valence edge": {"HSE06": 6.67, "HISS": 6.42, "r²SCAN": 7.14}, "at mid-gap": {"HSE06": 6.86, "HISS": 6.63, "r²SCAN": 7.14}, "at the conduction edge": {"HSE06": 6.05, "HISS": 5.44, "r²SCAN": 6.71}}}, "reaction_energy_at_mid-gap_eV": {"exchanging atoms with O₂ molecules": {"HSE06": -4.14, "HISS": -4.1, "r²SCAN": -4.31}, "from H₂O, giving off H₂": {"HSE06": -1.53, "HISS": -1.34, "r²SCAN": -1.82}}, "effect on the gap of monolayer MoS₂": {"bare, it has a deep level in the gap; with the passivant, it is neutral across the gap": ["HSE06", "HISS", "r²SCAN"]}, "lowest_held_charges_as_the_Fermi_level_rises_through_that_gap": {"bare": {"HSE06": ["+1", "0", "−1", "−2"], "HISS": ["+1", "0", "−1", "−2"], "TASK": ["+1", "0", "−1"], "r²SCAN": ["0", "−1"]}, "passivated": {"HSE06": ["0"], "HISS": ["0"], "r²SCAN": ["0"]}}, "charge_transition_levels_eV": {"bare": {"+1/0": {"HSE06": 0.19, "HISS": 0.22, "TASK": 0.19}, "0/−1": {"HSE06": 1.43, "HISS": 1.18, "TASK": 1.46, "r²SCAN": 1.3}, "−1/−2": {"HSE06": 1.99, "HISS": 1.91, "TASK": 2.01, "r²SCAN": 1.82}}, "passivated": "No deep level was found."}, "agreement_of_the_functionals": {"spread_of_the_binding_energy_at_mid-gap": "0.51 eV, or 7% of HSE06's binding energy", "all_give_the_reaction_with_the_elements_one_sign": true, "all_give_one_effect_on_the_gap": true}, "bare_at_mid-gap_in_HSE06": [{"charge": "0", "net_spin_moment_mu_B": 0, "atoms": [{"atom": "Mo20", "bonds_angstrom": {"S8": 2.354, "S11": 2.37, "S22": 2.374, "S21": 2.376, "S10": 2.379}, "iao_charge": 0.38, "iao_charge_in_the_clean_stack": 0.41}, {"atom": "Mo6", "bonds_angstrom": {"S8": 2.355, "S3": 2.372, "S2": 2.374, "S28": 2.376, "S27": 2.381}, "iao_charge": 0.38, "iao_charge_in_the_clean_stack": 0.41}, {"atom": "Mo17", "bonds_angstrom": {"S8": 2.357, "S40": 2.366, "S18": 2.378, "S19": 2.38, "S39": 2.389}, "iao_charge": 0.37, "iao_charge_in_the_clean_stack": 0.41}], "distances_across_the_defect_angstrom": {"Mo20–Mo17": 3.08, "Mo6–Mo17": 3.08, "Mo20–Mo6": 3.09}, "largest_move_of_a_host_atom_angstrom": {"within 5 Å": 0.12, "beyond": 0.08}, "localised_orbitals": [{"eV": -0.14, "spin": "both", "filling": 1.0, "share_on_the_near_atoms": 0.52, "largest_shares": {"Mo17": 0.11, "Mo6": 0.11, "Mo20": 0.1, "S8": 0.05}}, {"eV": 1.78, "spin": "both", "filling": 0.0, "share_on_the_near_atoms": 0.73, "largest_shares": {"Mo17": 0.24, "Mo20": 0.17, "Mo6": 0.17}}, {"eV": 1.82, "spin": "both", "filling": 0.0, "share_on_the_near_atoms": 0.75, "largest_shares": {"Mo6": 0.22, "Mo20": 0.21, "Mo17": 0.14}}], "included_correction_for_periodic_images_eV": 0.0}], "passivated_in_HSE06": [{"charge": "0", "net_spin_moment_mu_B": 0, "atoms": [{"atom": "O199", "bonds_angstrom": {"Mo17": 2.046, "Mo6": 2.051, "Mo20": 2.051}, "bond_angles_degrees": [95.5, 95.7, 95.7], "iao_charge": -0.67}], "new_bonds_angstrom": {"Mo6–O199": 2.05, "Mo17–O199": 2.05, "Mo20–O199": 2.05}, "largest_move_of_a_host_atom_angstrom": {"within 5 Å": 0.16, "beyond": 0.07}, "included_correction_for_periodic_images_eV": 0.0, "near_atoms_angstrom": {"O199": [0.0, 0.0, 0.0], "Mo17": [1.51, -0.87, -1.06], "Mo6": [-1.52, -0.88, -1.06], "Mo20": [0.0, 1.75, -1.06], "S8": [-0.01, 0.0, -2.7], "S18": [3.1, 0.01, 0.51], "S10": [-1.54, 2.7, 0.52], "S39": [1.56, -2.69, 0.51], "S21": [1.56, 2.71, 0.49], "S27": [-1.56, -2.7, 0.51], "S2": [-3.12, -0.02, 0.51], "O160": [-1.94, 0.66, 3.11], "Mo9": [-3.16, 1.81, -1.01], "Mo38": [0.0, -3.64, -1.02], "Mo32": [3.16, 1.83, -1.04], "S40": [1.59, -2.72, -2.55], "S11": [-1.58, 2.74, -2.55]}}], "charges_tried_and_not_held_with_the_passivant": {"HSE06": {"+1": "a hole lay in the stack's own filled states, wholly or in part"}, "r²SCAN": {"+2": "a hole lay in the stack's own filled states, wholly or in part", "+1": "a hole lay in the stack's own filled states, wholly or in part", "−1": "an electron lay in the stack's own empty states, wholly or in part", "−2": "an electron lay in the stack's own empty states, wholly or in part"}}, "run_times": ["r²SCAN relaxation in our DFT code, 31 runs (197 to 198 atoms): 98 to 1,649 s each on 16 vCPUs (AMD EPYC, AMD EPYC 9755, Intel Xeon).", "search of the defect's forms with the learned potential PET-MAD, 4 runs (197 to 198 atoms): 69 to 238 s each on 16 vCPUs (AMD EPYC).", "r²SCAN single point with a search for lower states in our DFT code, 6 runs (197 to 198 atoms): 331 to 1,085 s each on 16 vCPUs (AMD EPYC).", "r²SCAN rough single points on the proposed forms in our DFT code, 2 runs (197 to 198 atoms): 79 to 113 s each on 16 vCPUs (AMD EPYC).", "relaxations with a learned potential, and not DFT, 10 runs (197 to 198 atoms): 4 to 10 s each on one shared H100.", "HSE06 relaxation in our DFT code, 2 runs (198 atoms): 648 to 815 s each on 16 vCPUs (AMD EPYC).", "HSE06 single point with a search for lower states in our DFT code, 6 runs (197 to 198 atoms): 58 to 150 s each on one H200.", "HSE06 relaxation in our DFT code, 7 runs (197 to 198 atoms): 24 to 48 s each on one H200.", "HSE06 relaxation in our DFT code (197 atoms): 43 s on one H100.", "HISS single point with a search for lower states in our DFT code, 5 runs (197 to 198 atoms): 95 to 217 s each on one H200.", "HISS single point with a search for lower states in our DFT code (198 atoms): 92 s on one H100.", "TASK single point with a search for lower states in our DFT code, 5 runs (197 to 198 atoms): 391 to 1,031 s each on 16 vCPUs (AMD EPYC).", "r²SCAN relaxation in our DFT code, 2 runs (198 atoms): 16 to 29 s each on one H100."]}